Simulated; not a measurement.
{"formula": "Cs3CoI5", "space_group": "Pnma", "property": "orbital make-up of the electronic states", "method": {"name": "r²SCAN+U+rVV10 (U = 2.3 eV on Co), with Löwdin's projections of the states", "program": "our DFT code", "known_error": "In our tests on eleven compounds of Cr to Ni, VASP's U, which acts on other orbitals than our DFT code's, gave the d states 1 to 9 points more of the valence edge, in one made the lowest empty state another band's, and moved the d states' centre up by up to 0.4 eV and the anion's p down by up to 0.6 in the five where those were compared, while another choice of orbitals often changes a share by 10 to 60% of itself."}, "notes": ["Our DFT code projects the states on free atoms' orbitals, made orthogonal by Löwdin's method, and our own script averages over energy, so counts and shares are approximate.", "A shell's centre is the mean energy of the middle 80% of its filled states, over all its element's atoms, and its marks are the means around their 10% and 90% points. Its count includes its share of the bonds, so a formally empty shell has one too.", "Energies are from the valence-band top, and states are counted down to −12 eV, or −17 for Cs 5p and I 5p. A shell may have gaps between its marks, so its centre is a mean and needn't be a level. Weight in a distant band can pull a mark far out, and the centre too.", "The U lowers the filled states of the shell that it acts on and raises the empty ones, so these figures depend on its size.", "The shares of the highest filled and the lowest empty state are means over any states that are degenerate with them. Those within 0.3 eV can differ, since a flatter band nearby can outweigh that state.", "The rest of the states lies in shells that aren't named, such as most elements' outer s, or in no orbital, as between the atoms. Most metals' empty p shells aren't projected on, so their neighbours' counts and shares take in part of that weight.", "The empty d shell of Cs isn't projected on, so the other atoms' shares take in part of that weight.", "These states are calculated without spin–orbit coupling, which would split Cs 5p and I 5p.", "The remaining notes are on the crystal's structure and ground state.", "In our tests on five chlorides and bromides, the gap in r²SCAN with a U was up to 1.5 eV too narrow.", "With spin–orbit coupling a gap in r²SCAN+U+rVV10 is usually too narrow, so it needn't be nearer the real one than the gap without.", "r²SCAN+U+rVV10 can choose the wrong magnetic order, or give one to a crystal that really has none."], "caution": "The crystal's structure or ground state is in some doubt; see the notes after the results.", "structure": {"cell": {"a": 9.863, "b": 11.608, "c": 14.484}, "sites": [["Cs", "4c", 0.0842, 0.25, 0.0469], ["Cs", "8d", 0.0784, 0.0129, 0.3267], ["Co", "4c", 0.1876, 0.25, 0.6051], ["I", "4c", 0.1396, 0.25, 0.7821], ["I", "4c", 0.3258, 0.25, 0.264], ["I", "4c", 0.4652, 0.25, 0.9921], ["I", "8d", 0.1913, 0.5578, 0.0629]], "relaxed_in": "r²SCAN+U+rVV10 (U = 2.3 eV on Co)", "starting_structure": "a measured one from the Crystallography Open Database"}, "values": {"filled_shells": {"Cs 5p": {"electrons_per_atom": 6.0, "centre_eV": -7.28, "lower_mark_eV": -7.4, "upper_mark_eV": -7.2}, "Co 3d": {"electrons_per_atom": 7.4, "centre_eV": -3.66, "lower_mark_eV": -5.0, "upper_mark_eV": -1.1}, "I 5p": {"electrons_per_atom": 5.6, "centre_eV": -1.08, "lower_mark_eV": -2.6, "upper_mark_eV": -0.3}}, "shares_within_0.3_eV_of_the_valence_band_top_percent": {"I 5p": 96, "Co 3d": 2, "the rest": 2}, "shares_within_0.3_eV_of_the_conduction_band_bottom_percent": {"Co 3d": 82, "I 5p": 12, "the rest": 6}, "shares_of_the_highest_filled_state_percent": {"I 5p": 96, "Co 3d": 2, "the rest": 2}, "shares_of_the_lowest_empty_state_percent": {"Co 3d": 83, "I 5p": 10, "the rest": 7}}, "ground_state": {"method": "r²SCAN+U+rVV10", "program": "our DFT code", "energy_above_hull_meV_per_atom": 0, "magnetic_order": "antiferromagnetic"}, "notes_on_the_results": {"notes": ["The highest energy at which Cs 5p holds most of the states is −7.14 eV, and the next band begins 2.15 eV above that.", "The remaining notes are on the crystal's structure and ground state.", "The electrons with a U may settle in several states, and this is the lowest that a search found in this cell.", "The ground state's band edges weren't searched for again with spin–orbit coupling, so its gap with that may be too wide."]}, "run_times": {"this_property": ["Our DFT code, r²SCAN+U+rVV10 single point with density of states (36 atoms, 3×3×3 k-mesh, 120-point k-mesh for the density of states, spin-polarised): 23 min on 16 vCPUs (AMD EPYC)."]}}